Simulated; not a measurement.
{"formula": "Sc7Mg5", "space_group": "Cm", "property": "orbital make-up of the electronic states", "method": {"name": "r²SCAN, with Löwdin's projections of the states", "program": "our DFT code", "known_error": "In our tests on 61 crystals, our DFT code and VASP agreed within 0.05 eV on a centre and 1 point on a share nine times in ten, but another choice of orbitals often changes a share by 10 to 60% of itself, and typically moves a centre by 0.1 eV, or by 0.3 for an early metal's d and 0.7 for a metal's p."}, "notes": ["Our DFT code projects the states on free atoms' orbitals, made orthogonal by Löwdin's method, and our own script averages over energy, so counts and shares are approximate.", "A shell's centre is the mean energy of the middle 80% of its filled states, over all its element's atoms, and its marks are the means around their 10% and 90% points. Its count includes its share of the bonds, so a formally empty shell has one too.", "Energies are from the Fermi level, and states are counted down to −17 eV. A shell may have gaps between its marks, so its centre is a mean and needn't be a level. Weight in a distant band can pull a mark far out, and the centre too.", "Densities of states are of both spins, and are converged to about 5%, except beside narrow peaks and in dips. Those at the Fermi level are averaged over about 0.1 eV, so beside a steep edge they take in its tail.", "The rest of the states lies in shells that aren't named, such as most elements' outer s, or in no orbital, as between the atoms. Most metals' empty p shells aren't projected on, so their neighbours' counts and shares take in part of that weight.", "The d shell of Sc is wide enough to take in part of the neighbours' states, so its weight in the filled states and at the Fermi level can be too high.", "The remaining notes are on the crystal's structure and ground state.", "r²SCAN can give a metal moments that are too large, or that the real one lacks, and can choose the wrong order."], "structure": {"cell": {"a": 16.689, "b": 3.295, "c": 11.95, "beta": 118.47}, "sites": [["Sc", "2a", 0, 0, 0], ["Sc", "2a", 0.0317, 0, 0.7518], ["Sc", "2a", 0.1627, 0, 0.5019], ["Sc", "2a", 0.1981, 0, 0.2548], ["Sc", "2a", 0.3649, 0, 0.7508], ["Sc", "2a", 0.4977, 0, 0.5036], ["Sc", "2a", 0.833, 0, 0.5048], ["Mg", "2a", 0.3299, 0, 0.9979], ["Mg", "2a", 0.5277, 0, 0.2498], ["Mg", "2a", 0.6671, 0, 0.0039], ["Mg", "2a", 0.6963, 0, 0.7514], ["Mg", "2a", 0.8632, 0, 0.2496]], "relaxed_in": "r²SCAN", "starting_structure": "a calculated one from the Alexandria database"}, "values": {"filled_shells": {"Sc 3d": {"electrons_per_atom": 2.0, "centre_eV": -0.88, "lower_mark_eV": -2.2, "upper_mark_eV": -0.2}}, "states_at_the_fermi_level_per_eV_per_atom": 0.75, "mean_states_per_eV_per_atom_in_ranges_from_the_fermi_level": {"−1.5 to 0 eV": 0.89, "−0.3 to 0 eV": 0.92, "0 to 0.3 eV": 0.87, "0 to 1.5 eV": 1.05}, "shares_at_the_fermi_level_percent": {"Sc 3d": 71, "the rest": 29}, "states_at_the_fermi_level_per_eV_per_atom_of_its_element": {"Sc 3d": 0.91}}, "ground_state": {"method": "r²SCAN", "program": "our DFT code", "energy_above_hull_meV_per_atom": 37, "magnetic_order": "antiferromagnetic"}, "notes_on_the_results": {"notes": ["Within 1.5 eV of the Fermi level the density of states, per eV and atom and averaged over about 0.1 eV, is highest (1.25) at the upper end of that range. Within 1.5 eV of the Fermi level it is lowest (0.59) at the lower end of that range."]}, "run_times": {"this_property": ["Our DFT code, r²SCAN single point with density of states (24 atoms, 99 k-points, 600-point k-mesh for the density of states, spin-polarised): 16 min on 16 vCPUs (AMD EPYC)."]}}